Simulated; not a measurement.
{"formula": "YAuIn2", "space_group": "P4/mmm", "property": "optical response and colour of a metal", "method": {"name": "r²SCAN", "program": "dft", "known_error": "In our tests on 21 metals, its reflectance near 633 nm missed the measured one by 4 percentage points in the median, but by 19 to 28 in copper, TiN and AuAl₂, and in an earlier test by 38 in VN."}, "notes": ["The spectrum is that of independent particles, without local fields or spin–orbit coupling. The free electrons' damping isn't calculated, but taken as 0.1 eV. The transitions between bands are smeared by 0.1 eV, and their lifetimes, which would smooth peaks and dips, are left out.", "A reflectance is a flat surface's at normal incidence, and the colour is that of its mirror reflection in daylight. They and ε are means over polarisations. The film is free-standing and has that mean ε, and the sunlight is AM1.5G. The sphere is far smaller than the wavelength, and a value for a range is a mean over photon energy.", "r²SCAN puts the filled d bands of Au too high, so any transitions from them begin too low, in a true metal by some tenths of an eV.", "The lowest plasmon is taken as the first energy at which ε₁ rises through zero with an ε₂ under 2, or under 5 if that zero is sharp. The strongest peak of energy loss can lie far higher. Over 8 eV ε₁ often grazes zero, so the plasmon can be many eV wide, and another zero could have counted. Its energy hasn't been tested against measurement."], "caution": "The crystal's structure or ground state is in some doubt; see the notes after the results.", "structure": {"cell": {"a": 4.463, "c": 4.558}, "sites": [["Y", "1a", 0, 0, 0], ["Au", "1c", 0.5, 0.5, 0], ["In", "2e", 0, 0.5, 0.5]], "relaxed_in": "r²SCAN", "starting_structure": "a calculated one from the Alexandria database"}, "values": {"unscreened_plasma_energy_of_free_electrons_eV": 6.08, "least_unscreened_plasma_energy_over_polarisations_eV": 5.5, "polarisation_of_plasmon_and_onset": "across c", "lowest_plasmon_eV": 12.44, "interband_onset_eV": null, "reflectance_percent": {"450 nm": 66, "550 nm": 69, "633 nm": 70, "650 nm": 70}, "permittivity_at_633_nm": {"ε1": -13, "ε2": 25}, "interband_ε2": {"0.5 eV": 31, "0.75 eV": 36, "1 eV": 30, "1.25 eV": 29, "1.5 eV": 33, "2 eV": 24, "3 eV": 9.1, "5 eV": 7.0}, "plasmonic_quality_−ε1/ε2_at_633_nm": 0.53, "colour_CIELAB": {"L*": 87, "a*": 0, "b*": 3, "C*": 3}, "sunlight_absorbed_by_an_opaque_piece_percent": 32, "daylight_through_a_10_nm_film_percent": 20, "width_of_hyperbolic_range_eV": 0.0, "absorption_of_a_small_sphere_in_water_um2_per_um3": {"400 to 700 nm": 15, "700 to 1350 nm": 4.1}, "mean_interband_ε2_from_800_to_2500_nm": 32}, "ground_state": {"method": "r²SCAN", "program": "dft", "energy_above_hull_meV_per_atom": 96, "magnetic_order": "none"}, "notes_on_the_results": {"notes": ["The free electrons' plasma energy is 6.08 eV (6.4 across c and 5.5 along c). The plasmon is given for light polarised across c, where the crystal conducts best. With the transitions between bands, the lowest plasmon lies at 12.44 eV, where that polarisation's ε₁ rises through zero and ε₂, with the free electrons' part, is 0.59.", "Up to 8 eV, the mean ε₂ of the transitions between bands has local peaks of 37 at 0.7 eV and 33 at 1.5 eV. For light polarised across c, the ε₂ of the transitions between bands is already over 1 at 0.3 eV, the lowest energy that is looked at, so no onset is given. A clear window, in which it stays under 1 just above the plasmon, is looked for only where the plasmon lies under 5 eV.", "At 633 nm, by axis, ε is −19 + 22i across c and −1.9 + 33i along c. Depending on the polarisation, it reflects 74% across c and 62% along c, a contrast of 12 points.", "The absorption of a small sphere of it in water has no strong, clear peak between 0.5 and 5 eV, but rises to 74 μm² per μm³ by 5 eV. The sphere's plasmon needs ε₁ near −3.5 and a small ε₂.", "From 1.28 eV to 1.91 eV, ε₁ is negative for one polarisation and positive for another. But to count as hyperbolic it has to be larger in size than ε₂ in both, and no such range is 0.05 eV wide. Within that stretch it comes nearest at 1.53 eV, where ε is −16 + 39i across c and 9.9 + 25i along c.", "The remaining notes are on the crystal's structure and ground state.", "Another structure of this formula, one from Alexandria in space group I4/mmm, lies 62 meV per atom below the crystal."]}, "run_times": {"this_property": ["r²SCAN single point with independent-particle optics (4 atoms, 640 k-points, 320-point k-mesh for the optics, 62 bands, k·p interpolation between the k-points): 43 s on 4 vCPUs (Intel Xeon)."]}}